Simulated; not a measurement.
{"formula": "LuBi(BO3)2", "space_group": "R-3", "property": "Bader charges", "method": {"name": "r²SCAN, with Bader's analysis of the density", "program": "our DFT code", "known_error": "In our tests on over 100 crystals, our DFT code's and VASP's mean charges of an element differed by 0.01 e in the median, and by about 0.3 e at most, in perchlorates, where our DFT code's match a calculation with all the electrons."}, "notes": ["A Bader charge is not an oxidation state: in a salt it's usually smaller, and in an alloy it also counts how the atoms share the space.", "Our own script averages the atoms' charges, and gives any maximum of the density on a bond between two like atoms of a non-metal or metalloid to those atoms.", "The values leave out spin–orbit coupling.", "The remaining notes are on the crystal's structure and ground state.", "With spin–orbit coupling a gap in r²SCAN is usually too narrow, so it needn't be nearer the real one than the gap without."], "values": {"mean_charges_e": {"Lu": 2.29, "Bi": 2.08, "B": 2.41, "O": -1.53}, "mean_basin_volumes_Å3": {"Lu": 11.9, "Bi": 17.6, "B": 1.6, "O": 14.8}}, "structure": {"cell": {"a": 5.025, "c": 16.617}, "sites": [["Lu", "3a", 0, 0, 0], ["Bi", "3b", 0, 0, 0.5], ["B", "6c", 0, 0, 0.2528], ["O", "18f", 0.0215, 0.2844, 0.7473]], "relaxed_in": "r²SCAN", "starting_structure": "a calculated one, made by putting other elements into a structure from the Materials Project or the Crystallography Open Database and relaxing it with the learned potential PET-OMat"}, "ground_state": {"method": "r²SCAN", "program": "our DFT code", "energy_above_hull_meV_per_atom": 11, "magnetic_order": "none"}, "notes_on_the_results": {"notes": ["The remaining notes are on the crystal's structure and ground state.", "Without spin–orbit coupling, a wide gap in r²SCAN of an oxide of Bi is typically within about 10% of the measured edge of absorption."]}, "run_times": {"this_property": ["Our DFT code, r²SCAN single point with Bader charges (10 atoms, 320 k-points): 9 s on 4 vCPUs (AMD EPYC)."]}}